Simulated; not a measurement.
{"formula": "La3ZnAl2", "space_group": "P-3m1", "property": "optical response and colour of a metal", "method": {"name": "r²SCAN", "program": "dft", "known_error": "In our tests on 21 metals, its reflectance near 633 nm missed the measured one by 4 percentage points in the median, but by 19 to 28 in copper, TiN and AuAl₂, and in an earlier test by 38 in VN."}, "notes": ["The spectrum is that of independent particles, without local fields or spin–orbit coupling. The free electrons' damping isn't calculated, but taken as 0.1 eV. The transitions between bands are smeared by 0.1 eV, and their lifetimes, which would smooth peaks and dips, are left out.", "A reflectance is a flat surface's at normal incidence, and the colour is that of its mirror reflection in daylight. They and ε are means over polarisations. The film is free-standing and has that mean ε, and the sunlight is AM1.5G. The sphere is far smaller than the wavelength, and a value for a range is a mean over photon energy. The dip is the lowest clear local minimum from 390 to 750 nm, and its place is only rough.", "r²SCAN misplaces the f levels of La, so the transitions from or to them are unreliable.", "The lowest plasmon is taken as the first energy at which ε₁ rises through zero with an ε₂ under 2, or under 5 if that zero is sharp. The strongest peak of energy loss can lie far higher. Over 8 eV ε₁ often grazes zero, so the plasmon can be many eV wide, and another zero could have counted. Its energy hasn't been tested against measurement."], "structure": {"cell": {"a": 5.376, "c": 13.178}, "sites": [["La", "2c", 0, 0, 0.2484], ["La", "2d", "1/3", "2/3", 0.0845], ["La", "2d", "1/3", "2/3", 0.5864], ["Zn", "2d", "1/3", "2/3", 0.8354], ["Al", "1a", 0, 0, 0], ["Al", "1b", 0, 0, 0.5], ["Al", "2d", "1/3", "2/3", 0.3329]], "relaxed_in": "r²SCAN", "starting_structure": "a calculated one from the Alexandria database"}, "values": {"unscreened_plasma_energy_of_free_electrons_eV": 2.75, "least_unscreened_plasma_energy_over_polarisations_eV": 2.7, "polarisation_of_plasmon_and_onset": "none, as they are those of the mean ε", "lowest_plasmon_eV": 11.89, "interband_onset_eV": null, "reflectance_percent": {"450 nm": 67, "550 nm": 60, "633 nm": 57, "650 nm": 57}, "permittivity_at_633_nm": {"ε1": -0.55, "ε2": 23}, "dip_in_reflectance": {"wavelength_nm": 620, "reflectance_percent": 56}, "interband_ε2": {"0.5 eV": 36, "0.75 eV": 19, "1 eV": 36, "1.25 eV": 39, "1.5 eV": 37, "2 eV": 24, "3 eV": 10, "5 eV": 4.8}, "plasmonic_quality_−ε1/ε2_at_633_nm": 0.02, "colour_CIELAB": {"L*": 82, "a*": -1, "b*": -6, "C*": 6}, "sunlight_absorbed_by_an_opaque_piece_percent": 39, "daylight_through_a_10_nm_film_percent": 17, "width_of_hyperbolic_range_eV": 0.0, "absorption_of_a_small_sphere_in_water_um2_per_um3": {"400 to 700 nm": 14, "700 to 1350 nm": 3.7}, "mean_interband_ε2_from_800_to_2500_nm": 32}, "ground_state": {"method": "r²SCAN", "program": "dft", "energy_above_hull_meV_per_atom": 59, "magnetic_order": "none"}, "notes_on_the_results": {"notes": ["The free electrons' plasma energy is 2.75 eV (2.7 across c and 2.9 along c). The mean ε₁ first rises through zero at 0.63 eV, but with an ε₂ of 22 that is too damped to count as a plasmon. The lowest zero that is sharp, or has little loss, is the plasmon at 11.89 eV.", "Up to 8 eV, the mean ε₂ of the transitions between bands has local peaks of 40 at 1.2 eV and 6.6 at 6.2 eV. It is already over 1 at 0.3 eV, the lowest energy that is looked at, so no onset is given. A clear window, in which it stays under 1 just above the plasmon, is looked for only where the plasmon lies under 5 eV.", "Between 0.5 and 5 eV, a small sphere of it in water absorbs with its most prominent peak at 4.49 eV, where its cross-section for each volume is 97 μm² per μm³ and ε is −2.4 + 4.6i. The sphere's plasmon needs ε₁ near −3.5 and a small ε₂.", "From 1.97 eV to 2.08 eV, ε₁ is negative for one polarisation and positive for another, and that is the widest of several such stretches. But to count as hyperbolic it has to be larger in size than ε₂ in both, and no such range is 0.05 eV wide. Within that stretch it comes nearest at 1.99 eV, where ε is −0.44 + 24i across c and 0.37 + 24i along c."]}, "run_times": {"this_property": ["r²SCAN single point with independent-particle optics (12 atoms, 243 k-points, 216 bands, k·p interpolation between the k-points): 1.9 min on 4 vCPUs (AMD EPYC)."]}}